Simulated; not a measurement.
{"material": "In(101) on C-ended WC(0001) (tungsten carbide structure)", "family": "metal films on conducting carbides and nitrides", "design": {"metal": "In(101)", "substrate": "WC(0001):C"}, "interface": "In(101) on C-ended WC(0001) (tungsten carbide structure)", "metal_structure": "body-centred tetragonal", "model": "A clean film on a clean face, at 0 K. It is strained to a common cell with at least six of its atoms to a layer, and never to a smaller one or a multiple of that, even where the two lattices match, so it usually meets the face at many different sites. The work of adhesion is the work to part them, or twice the metal's surface energy if that is less. The contact angle follows from it by the Young–Dupré equation.", "method": "r²SCAN+rVV10 with PAW at 450 eV, in the DFT code. The learned potential PET-MAD searched for the face's reconstruction and the film's placing, and DFT relaxed the lowest that it found, with the ceramic's lower half held and the film's outer layers rigid. There is no dipole correction. Each material's crystal and surface energy, and an insulator's band edges, were calculated once beforehand, and aren't among this design's timed runs.", "check_against_measurements": {"summary": "The work of adhesion was compared with published wetting, mostly read at second hand (Samsonov 1980, Xiao 1996, Nicholas 1998, Frage 2002, and others). Nearly all is of liquid drops, whose works were divided by 0.78, the median ratio of the liquids' measured tensions to the calculated surface energies. Only six pairs on these crystals were scored, too few for a verdict. Changes between Ag, Cu, Co and Ni on TiN were 0.89 J/m² off, against 1.68 for predicting none. The one change of substrate was 2.7 J/m² off, against a single doubtful angle for Co on ZrN, so the least change is supported only for a change of metal. On TiN and TiC, Ag, Cu, Co and Sn came out 0.5 to 1.2 J/m² too high. Pairs that reacted in the laboratory or were disputed were left out, though some are allowed here, such as Co on TiC. The angle was not scored, and the height is unchecked. Those six are all on the rock salt structure. Two that were found later, Cu on Mo₂C and Ag on Ti₂SnC, were missed by 0.1 and 0.2 J/m². The second was calculated to wet fully, so its value is just twice silver's surface energy. The other structures are unchecked, as are films of Sb, Bi and compounds.", "properties": {"work of adhesion": {"bar": "missed, with an error in a change of 1.30 J/m² where at most 0.45 was allowed, on 4 independent changes where 8 were needed", "least_change_taken_as_resolved": "1.5 J/m²"}}}, "caution": "Some of these results are doubtful; see the notes after them.", "work_of_adhesion_J_per_m2": 1.03, "work_to_part_J_per_m2": 2.89, "work_to_part_before_sides_relax_J_per_m2": 3.53, "work_to_part_by_PET_MAD_J_per_m2": 3.22, "contact_angle_degrees": 0, "metal_surface_energy_J_per_m2": 0.52, "ceramic_surface_energy_mean_of_both_faces_J_per_m2": 5.39, "first_layer_above_highest_ceramic_atom_angstrom": 1.68, "first_layer_to_nearest_ceramic_atom": {"In–W": {"least_angstrom": 2.89, "mean_angstrom": 3.16}, "In–C": {"least_angstrom": 2.23, "mean_angstrom": 2.28}}, "area_angstrom2": 65.9, "film_principal_strains": [0.0209, -0.0299], "angle_as_laid_between_film_shortest_in_plane_bond_and_face_shortest_repeat_degrees": 19.1, "k_mesh": [4, 4, 1], "structure_relaxed_by_PET_MAD": {"cell_angstrom": [[8.72, 0.0, 0.0], [-4.36, 7.552, 0.0], [0.0, 0.0, 27.813]], "elements": ["W", "W", "W", "W", "W", "W", "W", "W", "W", "C", "C", "C", "C", "C", "C", "C", "C", "C", "W", "W", "W", "W", "W", "W", "W", "W", "W", "C", "C", "C", "C", "C", "C", "C", "C", "C", "W", "W", "W", "W", "W", "W", "W", "W", "W", "C", "C", "C", "C", "C", "C", "C", "C", "C", "In", "In", "In", "In", "In", "In", "In", "In", "In", "In", "In", "In", "In", "In", "In", "In", "In", "In", "In", "In", "In", "In", "In", "In", "In", "In", "In", "In"], "positions_angstrom": [[4.36, 7.551, 5.5], [7.266, 2.517, 5.5], [5.813, 5.034, 5.5], [-1.454, 7.551, 5.5], [1.453, 2.517, 5.5], [-0.0, 5.034, 5.5], [1.453, 7.551, 5.5], [4.36, 2.517, 5.5], [2.906, 5.034, 5.5], [-0.0, 1.678, 6.859], [-1.454, 4.195, 6.859], [-2.907, 6.712, 6.859], [2.906, 1.678, 6.859], [1.453, 4.195, 6.859], [-0.0, 6.712, 6.859], [5.813, 1.678, 6.859], [4.36, 4.195, 6.859], [2.906, 6.712, 6.859], [0.0, 0.0, 8.296], [-1.453, 2.517, 8.296], [-2.907, 5.034, 8.296], [2.907, 0.0, 8.296], [1.453, 2.517, 8.296], [-0.0, 5.034, 8.296], [5.813, 0.0, 8.296], [4.36, 2.517, 8.296], [2.907, 5.034, 8.296], [0.003, 1.684, 9.685], [-1.446, 4.196, 9.685], [-2.905, 6.714, 9.68], [2.906, 1.684, 9.685], [1.455, 4.197, 9.688], [0.004, 6.71, 9.684], [5.815, 1.679, 9.686], [4.357, 4.196, 9.684], [2.905, 6.709, 9.685], [4.37, 7.549, 11.179], [7.274, 2.524, 11.182], [5.818, 5.048, 11.18], [-1.459, 7.552, 11.178], [1.454, 2.525, 11.171], [0.007, 5.037, 11.172], [1.457, 7.549, 11.179], [4.359, 2.523, 11.179], [2.907, 5.034, 11.174], [0.006, 1.683, 12.423], [-1.441, 4.203, 12.425], [-2.903, 6.718, 12.417], [2.906, 1.69, 12.423], [1.458, 4.2, 12.472], [0.003, 6.718, 12.42], [5.817, 1.682, 12.456], [4.365, 4.2, 12.422], [2.908, 6.711, 12.427], [5.814, 3.533, 14.042], [8.6, 5.123, 14.109], [5.818, 6.74, 14.647], [3.056, 8.317, 14.041], [3.041, 5.118, 14.113], [8.585, 8.314, 14.038], [10.178, 2.375, 14.104], [3.462, 3.955, 16.9], [6.598, 4.892, 16.927], [3.938, 7.244, 16.982], [1.573, 9.318, 16.689], [9.685, 6.044, 16.829], [7.301, 8.299, 16.935], [9.088, 2.823, 16.878], [4.059, 2.359, 19.614], [7.173, 3.438, 19.614], [4.681, 5.595, 19.614], [2.19, 7.753, 19.614], [10.287, 4.516, 19.614], [7.796, 6.674, 19.614], [5.304, 8.832, 19.614], [5.244, 3.972, 22.313], [8.358, 5.051, 22.313], [5.867, 7.208, 22.313], [3.375, 9.366, 22.313], [2.752, 6.13, 22.313], [8.981, 8.287, 22.313], [10.85, 2.893, 22.313]]}, "structure_relaxed_by_DFT": {"cell_angstrom": [[8.72, 0.0, 0.0], [-4.36, 7.552, 0.0], [0.0, 0.0, 27.813]], "elements": ["W", "W", "W", "W", "W", "W", "W", "W", "W", "C", "C", "C", "C", "C", "C", "C", "C", "C", "W", "W", "W", "W", "W", "W", "W", "W", "W", "C", "C", "C", "C", "C", "C", "C", "C", "C", "W", "W", "W", "W", "W", "W", "W", "W", "W", "C", "C", "C", "C", "C", "C", "C", "C", "C", "In", "In", "In", "In", "In", "In", "In", "In", "In", "In", "In", "In", "In", "In", "In", "In", "In", "In", "In", "In", "In", "In", "In", "In", "In", "In", "In", "In"], "positions_angstrom": [[4.36, 7.551, 5.5], [7.266, 2.517, 5.5], [5.813, 5.034, 5.5], [-1.454, 7.551, 5.5], [1.453, 2.517, 5.5], [-0.0, 5.034, 5.5], [1.453, 7.551, 5.5], [4.36, 2.517, 5.5], [2.906, 5.034, 5.5], [-0.0, 1.678, 6.859], [-1.454, 4.195, 6.859], [-2.907, 6.712, 6.859], [2.906, 1.678, 6.859], [1.453, 4.195, 6.859], [-0.0, 6.712, 6.859], [5.813, 1.678, 6.859], [4.36, 4.195, 6.859], [2.906, 6.712, 6.859], [0.0, 0.0, 8.296], [-1.453, 2.517, 8.296], [-2.907, 5.034, 8.296], [2.907, 0.0, 8.296], [1.453, 2.517, 8.296], [0.0, 5.034, 8.296], [5.813, 0.0, 8.296], [4.36, 2.517, 8.296], [2.907, 5.034, 8.296], [-0.002, 1.681, 9.665], [-1.449, 4.195, 9.666], [-2.907, 6.714, 9.667], [2.905, 1.683, 9.664], [1.454, 4.196, 9.668], [0.001, 6.712, 9.664], [5.813, 1.678, 9.661], [4.359, 4.195, 9.665], [2.904, 6.71, 9.664], [4.366, 7.545, 11.159], [7.268, 2.519, 11.16], [5.817, 5.048, 11.16], [-1.465, 7.552, 11.16], [1.449, 2.52, 11.142], [0.003, 5.038, 11.144], [1.454, 7.548, 11.156], [4.357, 2.52, 11.159], [2.909, 5.031, 11.143], [-0.011, 1.673, 12.376], [-1.446, 4.2, 12.38], [-2.905, 6.718, 12.385], [2.9, 1.687, 12.378], [1.454, 4.197, 12.408], [0.001, 6.727, 12.372], [5.812, 1.675, 12.419], [4.373, 4.191, 12.375], [2.906, 6.705, 12.379], [5.84, 3.539, 13.981], [8.627, 5.129, 14.048], [5.815, 6.748, 14.617], [3.058, 8.277, 13.984], [3.026, 5.073, 14.039], [8.558, 8.321, 13.978], [10.141, 2.406, 14.034], [3.428, 4.148, 16.944], [6.577, 4.988, 16.979], [3.894, 7.358, 16.968], [1.566, 9.451, 16.664], [9.597, 6.125, 16.861], [7.299, 8.408, 16.923], [9.141, 2.89, 16.893], [4.072, 2.3, 19.625], [7.186, 3.379, 19.625], [4.695, 5.536, 19.625], [2.204, 7.694, 19.625], [10.301, 4.457, 19.625], [7.809, 6.615, 19.625], [5.318, 8.773, 19.625], [5.257, 3.913, 22.324], [8.372, 4.992, 22.324], [5.88, 7.149, 22.324], [3.389, 9.307, 22.324], [2.766, 6.07, 22.324], [8.995, 8.228, 22.324], [10.863, 2.834, 22.324]]}, "work_of_adhesion_is_capped": "The calculated work to part is larger than the metal's own work of cohesion, so the work of adhesion is the latter. The work to part is the interface's, and a margin of under about 0.1 J/m² doesn't settle which would break first.", "notes_on_the_results": {"warnings": ["The first layer's atoms have moved sideways against one another by 0.6 Å in rms, so that layer has turned or rearranged under the rest of the film, and the results are for that structure. In PET-MAD this placing takes 3.22 J/m² to part, against a median of 3.22 for all 16."]}, "run_times": ["search of a film's placings with PET-MAD (82 atoms): 111 s on 16 vCPUs (AMD EPYC).", "r²SCAN+rVV10 relaxation of a slab, 5 runs (28 to 82 atoms): 38 to 277 s each on 16 vCPUs (AMD EPYC, Intel Xeon)."]}